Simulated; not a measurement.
{"formula": "Sr2MgSn", "space_group": "Fm-3m", "property": "optical response and colour of a metal", "method": {"name": "r²SCAN", "program": "dft", "known_error": "In our tests on 21 metals, its reflectance near 633 nm missed the measured one by 4 percentage points in the median, but by 19 to 28 in copper, TiN and AuAl₂, and in an earlier test by 38 in VN."}, "notes": ["The spectrum is that of independent particles, without local fields or spin–orbit coupling. The free electrons' damping isn't calculated, but taken as 0.1 eV. The transitions between bands are smeared by 0.1 eV, and their lifetimes, which would smooth peaks and dips, are left out.", "A reflectance is a flat surface's at normal incidence, and the colour is that of its mirror reflection in daylight. They and ε are means over polarisations. The film is free-standing and has that mean ε, and the sunlight is AM1.5G. The sphere is far smaller than the wavelength, and a value for a range is a mean over photon energy. The dip is the lowest clear local minimum from 390 to 750 nm, and its place is only rough.", "The lowest plasmon is taken as the first energy at which ε₁ rises through zero with an ε₂ under 2, or under 5 if that zero is sharp. The strongest peak of energy loss can lie far higher. Over 8 eV ε₁ often grazes zero, so the plasmon can be many eV wide, and another zero could have counted. Its energy hasn't been tested against measurement."], "values": {"unscreened_plasma_energy_of_free_electrons_eV": 2.32, "lowest_plasmon_eV": 10.69, "interband_onset_eV": null, "reflectance_percent": {"450 nm": 66, "550 nm": 54, "633 nm": 51, "650 nm": 51}, "permittivity_at_633_nm": {"ε1": 0.19, "ε2": 17}, "dip_in_reflectance": {"wavelength_nm": 690, "reflectance_percent": 50}, "interband_ε2": {"0.5 eV": 50, "0.75 eV": 23, "1 eV": 20, "1.25 eV": 27, "1.5 eV": 20, "2 eV": 17, "3 eV": 7.8, "5 eV": 5.3}, "colour_CIELAB": {"L*": 79, "a*": 0, "b*": -10, "C*": 10}, "sunlight_absorbed_by_an_opaque_piece_percent": 42, "daylight_through_a_10_nm_film_percent": 24, "absorption_of_a_small_sphere_in_water_um2_per_um3": {"400 to 700 nm": 18, "700 to 1350 nm": 6.7}, "mean_interband_ε2_from_800_to_2500_nm": 25}, "structure": {"cell": {"a": 8.135}, "sites": [["Sr", "8c", 0.25, 0.25, 0.25], ["Mg", "4a", 0, 0, 0], ["Sn", "4b", 0.5, 0.5, 0.5]], "relaxed_in": "r²SCAN", "starting_structure": "a calculated one from the Alexandria database"}, "ground_state": {"method": "r²SCAN", "program": "dft", "energy_above_hull_meV_per_atom": 119, "magnetic_order": "none"}, "notes_on_the_results": {"notes": ["The mean ε₁ first rises through zero at 0.17 eV, but with an ε₂ of 227 that is too damped to count as a plasmon. The lowest zero that is sharp, or has little loss, is the plasmon at 10.69 eV.", "Up to 8 eV, the mean ε₂ of the transitions between bands has local peaks of 28 at 1.3 eV and 5.7 at 4.9 eV. It is already over 1 at 0.3 eV, the lowest energy that is looked at, so no onset is given. A clear window, in which it stays under 1 just above the plasmon, is looked for only where the plasmon lies under 5 eV.", "Between 0.5 and 5 eV, a small sphere of it in water absorbs with its most prominent peak at 4.32 eV, where its cross-section for each volume is 105 μm² per μm³ and ε is −1.8 + 3.6i. The sphere's plasmon needs ε₁ near −3.5 and a small ε₂."]}, "run_times": {"this_property": ["r²SCAN single point with independent-particle optics (4 atoms, 432 k-points, 70 bands, k·p interpolation between the k-points): 20 s on 4 vCPUs (AMD EPYC)."]}}